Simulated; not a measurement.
{"formula": "Mg14ZnCoO16", "space_group": "P4/mmm", "property": "Bader charges", "method": {"name": "r²SCAN+U (U = 2.3 eV on Co), with Bader's analysis of the density", "program": "our DFT code", "known_error": "In our tests on over 100 crystals, our DFT code's and VASP's mean charges of an element differed by 0.01 e in the median, and by about 0.3 e at most, in perchlorates, where our DFT code's match a calculation with all the electrons."}, "notes": ["Sites are numbered by element in the order of the structure's list, and are given only where an element's atoms differ by 0.05 e or more.", "A Bader charge is not an oxidation state: in a salt it's usually smaller, and in an alloy it also counts how the atoms share the space.", "Our own script averages the atoms' charges, and gives any maximum of the density on a bond between two like atoms of a non-metal or metalloid to those atoms.", "The remaining notes are on the crystal's structure and ground state.", "In our tests on oxides, the gap in r²SCAN with a U missed measured ones by 0.5 eV on average, and was about as often too wide as too narrow.", "r²SCAN+U can choose the wrong magnetic order, or give one to a crystal that really has none."], "values": {"mean_charges_e": {"Mg": 1.74, "Zn": 1.3, "Co": 1.32, "O": -1.69}, "charges_of_unlike_sites_e": {"O1": -1.6, "O2": -1.61, "O3": -1.74, "O4": -1.74, "O5": -1.67, "O6": -1.68}, "mean_basin_volumes_Å3": {"Mg": 4.5, "Zn": 8.5, "Co": 8.8, "O": 13.7}}, "structure": {"cell": {"a": 8.426, "c": 4.213}, "sites": [["Mg", "2e", 0, 0.5, 0.5], ["Mg", "4k", 0.25, 0.25, 0.5], ["Mg", "4l", 0.25, 0, 0], ["Mg", "4n", 0.25, 0.5, 0], ["Zn", "1b", 0, 0, 0.5], ["Co", "1d", 0.5, 0.5, 0.5], ["O", "1a", 0, 0, 0], ["O", "1c", 0.5, 0.5, 0], ["O", "2f", 0, 0.5, 0], ["O", "4j", 0.25, 0.25, 0], ["O", "4m", 0.2528, 0, 0.5], ["O", "4o", 0.2472, 0.5, 0.5]], "relaxed_in": "r²SCAN+U (U = 2.3 eV on Co)", "starting_structure": "a calculated one from the Materials Project"}, "ground_state": {"method": "r²SCAN+U", "program": "our DFT code", "energy_above_hull_meV_per_atom": 6, "magnetic_order": "antiferromagnetic"}, "run_times": {"this_property": ["Our DFT code, r²SCAN+U single point with Bader charges (64 atoms, 72 k-points, spin-polarised): 3.0 min on 16 vCPUs (AMD EPYC)."]}}